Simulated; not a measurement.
{"formula": "Gd3FeO6", "space_group": "Cmc2_1", "property": "electric field gradients and quadrupole couplings", "method": {"name": "r²SCAN+U (U = 2.5 eV on Fe)", "program": "dft", "known_error": "In our tests on 74 crystals, none a known magnet or with a U, 83 quadrupole couplings lay typically 10% from the measured ones, but small ones can be far off, and in four salts with nearly degenerate d orbitals Fe's Mössbauer splittings were mostly 1.6 to 3 times too large."}, "notes": ["The gradients are for atoms at rest. Vzz is the tensor's principal value of largest size. A coupling is the size of eQVzz/h, for the isotope's tabulated quadrupole moment Q (Stone, IAEA, INDC(NDS)-0833, 2021). A site's number counts its element's sites in the structure's order.", "Spin–orbit coupling is left out, which can move the gradients at and beside Gd. In our tests it moved some heavy elements' by next to nothing, and Bi's in Bi₂Se₃ by over half.", "The gradient at Gd1 and Gd2 is less sure than the known error says: in our tests on three metals, Gd's was 0.4 to 1.6 times the measured one.", "The remaining notes are on the crystal's structure and ground state.", "In our tests on oxides, the gap in r²SCAN with a U missed measured ones by 0.5 eV on average, and was about as often too wide as too narrow.", "r²SCAN+U can choose the wrong magnetic order, or give one to a crystal that really has none."], "caution": "Some of these results are doubtful; see the notes after them.", "values": {"sites": {"Gd1": {"Vzz_1e21_V_per_m2": -3.09, "asymmetry": 0.25, "isotope": "155Gd", "quadrupole_coupling_size_MHz": 95.0, "highest_NQR_line_MHz": 48.0}, "Gd2": {"Vzz_1e21_V_per_m2": -16.5, "asymmetry": 0.81, "isotope": "155Gd", "quadrupole_coupling_size_MHz": 506, "highest_NQR_line_MHz": 279}, "Fe": {"Vzz_1e21_V_per_m2": -5.17, "asymmetry": 0.25}, "O1": {"Vzz_1e21_V_per_m2": 3.7, "asymmetry": 0.09, "Vzz_axis": "towards a neighbouring Fe", "isotope": "17O", "quadrupole_coupling_size_MHz": 2.29, "highest_NQR_line_MHz": 0.686}, "O2": {"Vzz_1e21_V_per_m2": 1.44, "asymmetry": 0.41, "Vzz_axis": "towards a neighbouring Fe", "isotope": "17O", "quadrupole_coupling_size_MHz": 0.892, "highest_NQR_line_MHz": 0.26}, "O3": {"Vzz_1e21_V_per_m2": 2.95, "asymmetry": 0.15, "isotope": "17O", "quadrupole_coupling_size_MHz": 1.82, "highest_NQR_line_MHz": 0.545}, "O4": {"Vzz_1e21_V_per_m2": -1.15, "asymmetry": 0.45, "Vzz_axis": "at 44° to its shortest bond (to Gd)", "isotope": "17O", "quadrupole_coupling_size_MHz": 0.713, "highest_NQR_line_MHz": 0.206}}}, "structure": {"cell": {"a": 8.974, "b": 11.26, "c": 5.505}, "sites": [["Gd", "4a", 0, 0.1031, 0], ["Gd", "8b", 0.1927, 0.3943, 0.0451], ["Fe", "4a", 0, 0.3081, 0.5762], ["O", "4a", 0, 0.284, 0.2372], ["O", "4a", 0, 0.4605, 0.7251], ["O", "8b", 0.1571, 0.2372, 0.7536], ["O", "8b", 0.1603, 0.0152, 0.2734]], "relaxed_in": "r²SCAN+U (U = 2.5 eV on Fe)", "starting_structure": "a calculated one from the Materials Project"}, "ground_state": {"method": "r²SCAN+U", "program": "dft", "energy_above_hull_meV_per_atom": 9, "magnetic_order": "ferrimagnetic", "kind_of_order_is_decided_in_this_method": false}, "notes_on_the_results": {"notes": ["By Löwdin's projections, O1's p orbital along the axis of Vzz holds 1.65 electrons, and the two across it 1.71 each on average; O2's p orbital along the axis of Vzz holds 1.67 electrons, and the two across it 1.70 each on average; O3's p orbital along the axis of Vzz holds 1.66 electrons, and the two across it 1.70 each on average. These counts move charge from anions to cations, so they compare only between sites with like neighbours, and to about 0.03 electron. In our tests an imbalance of under 0.2 electron followed the gradient poorly.", "The gradients are those of the magnetic state, whose order, uneven filling of the orbitals or slight distortion can give a site a gradient or an asymmetry that the structure's symmetry forbids. Where it makes a site's atoms differ, the largest is given. Vzz runs from −3.09 to −2.97 at Gd1. An NQR line leaves out the hyperfine field of that order, which would split it.", "Where the asymmetry is near 1, Vzz's sign and axis say little.", "The remaining notes are on the crystal's structure and ground state.", "The magnetic order is undecided, since the lowest states are too close to rank with confidence.", "The gap depends on the order: in r²SCAN+U and on the same k-points, another state, with opposed spins and no net moment, has a gap that is 0.09 eV wider."]}, "run_times": {"this_property": ["r²SCAN+U single point with electric field gradients (20 atoms, 180 k-points, spin-polarised): 1.7 min on 16 vCPUs (AMD EPYC).", "r²SCAN+U single point (20 atoms, 180 k-points, spin-polarised): 1.7 min on 16 vCPUs (AMD EPYC).", "Together these used 54 vCPU-minutes."]}}